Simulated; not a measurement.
{"formula": "C17H14ClNO5", "space_group": "P-1", "property": "relaxed structure and formation energy", "method": {"name": "r²SCAN+rVV10", "program": "dft", "known_error": "On molecular and organic crystals with hydrogen in our tests, none with a Hubbard U, it put 14 formation energies 0.1 eV per atom below their measured enthalpies, and made volumes 5% too small, on average. Its competing phases and elements may have used any of our builds. Put on one zero, their energies agreed within 0.13 meV per atom in nine of ten, but about one magnetic run in fifty ended in another state."}, "notes": ["The hull is built from a list of measured and predicted phases of these elements, in the same method. Most of those were relaxed by a learned potential and then loosely by DFT, which in a few left the potential's cell as it was.", "The formation energy leaves out zero-point energy, which matters with so much hydrogen, and in our tests those of compounds rich in N–H bonds lay 0.06 to 0.19 eV per atom below their measured enthalpies.", "The cohesive energy is relative to free atoms, and not to free molecules.", "An organic compound can lie far above the hull and still keep, since its bonds change only over high barriers.", "The groups are judged by their atoms' distances, and leave out bonds to metals.", "A label such as C1 counts that element's sites, in the structure's order.", "The formation energy is relative to graphite, H₂ molecules, O₂ molecules, N₂ molecules and Cl₂ molecules.", "Our list of phases has no other structure of this formula, so none was compared.", "In a crystal of molecules, the gap in r²SCAN+rVV10 was typically 35 to 45% narrower than by G₀W₀ in our tests."], "values": {"formation_energy_eV_per_atom": -0.26, "energy_above_hull_meV_per_atom": 272, "cohesive_energy_eV_per_atom": 5.11, "band_gap_eV": 2.31, "gap_is_direct": false, "least_direct_gap_eV": 2.36, "density_g_per_cm3": 1.5, "volume_Å3_per_atom": 10.14, "magnetic_order": "none", "covalent_groups_of_non_metals_per_formula_unit": {"C13H11ClO3": 1, "C4H3NO2": 1}, "dimensions_of_bonding": 0, "is_polar": false, "nearest_neighbours_Å": {"H–N": 1.03, "C–H": 1.08, "C–O": 1.21, "C–C": 1.33, "C–Cl": 1.74}, "neighbours": {"C1, C2, C7, C11, C12 and C14": "1 H at 1.08 Å and 2 C at 1.35 to 1.42 Å (C–C–C 118 to 121°)", "C3": "3 C (2 at 1.39 and 1 at 1.50 Å)", "C4": "2 C at 1.39 Å (122° apart) and 1 Cl at 1.74 Å", "C5": "2 H at 1.09 Å (110° apart), 1 O at 1.45 Å and 1 C at 1.50 Å (O–C–C 106°)", "C6 and C9": "1 H at 1.08 Å and 2 C (1 at 1.33 and 1 at 1.49 Å) (C–C–C 108 to 109°)", "C8 and C13": "1 O at 1.21 to 1.22 Å, 1 N at 1.38 to 1.39 Å and 1 C at 1.49 Å", "C10 and C16": "1 O at 1.33 to 1.35 Å and 2 C at 1.35 to 1.48 Å", "C15": "2 O at 1.23 and 1.39 Å and 1 C at 1.41 Å", "C17": "3 H at 1.09 Å and 1 C at 1.48 Å", "H1, H2, H3, H4, H5, H6, H7, H8, H10, H11, H12, H13 and H14": "1 C at 1.08 to 1.09 Å", "H9": "1 N at 1.03 Å, facing 1 O at 1.77 Å (N–H···O 176°)", "O1, O3 and O4": "1 C at 1.21 to 1.23 Å", "O2 and O5": "2 C at 1.33 to 1.45 Å (119 to 122° apart)", "N": "1 H at 1.03 Å and 2 C at 1.38 and 1.39 Å (C–N–C 110°)", "Cl": "1 C at 1.74 Å"}, "lowest_mixture_of_other_formulas": [{"formula": "C", "share_of_atoms": 0.447}, {"formula": "H2O", "space_group": "R-3", "share_of_atoms": 0.395, "formation_energy_eV_per_atom": -1.067, "structure_is_from": "the Materials Project"}, {"formula": "NH4Cl", "space_group": "P-43m", "share_of_atoms": 0.158, "formation_energy_eV_per_atom": -0.706, "structure_is_from": "the Materials Project"}], "energy_above_that_mixture_meV_per_atom": 272}, "structure": {"cell": {"a": 7.097, "b": 11.039, "c": 11.622, "alpha": 64.95, "beta": 88.33, "gamma": 70.48}, "sites": [["C", "2i", 0.0024, 0.2138, 0.0192], ["C", "2i", 0.094, 0.8379, 0.1492], ["C", "2i", 0.1081, 0.1091, 0.8363], ["C", "2i", 0.1429, 0.7854, 0.0587], ["C", "2i", 0.164, 0.053, 0.7386], ["C", "2i", 0.191, 0.5046, 0.726], ["C", "2i", 0.2036, 0.1614, 0.0027], ["C", "2i", 0.204, 0.6504, 0.669], ["C", "2i", 0.2254, 0.454, 0.6387], ["C", "2i", 0.2366, 0.148, 0.5225], ["C", "2i", 0.2413, 0.0302, 0.5073], ["C", "2i", 0.2563, 0.111, 0.9109], ["C", "2i", 0.2599, 0.5654, 0.5194], ["C", "2i", 0.2681, 0.2653, 0.42], ["C", "2i", 0.2796, 0.0259, 0.3887], ["C", "2i", 0.2987, 0.2602, 0.3069], ["C", "2i", 0.3242, 0.3762, 0.19], ["H", "2i", 0.0408, 0.7494, 0.9076], ["H", "2i", 0.0415, 0.0285, 0.7098], ["H", "2i", 0.159, 0.4541, 0.8229], ["H", "2i", 0.2105, 0.8381, 0.2071], ["H", "2i", 0.2129, 0.4068, 0.1101], ["H", "2i", 0.2179, 0.9383, 0.5823], ["H", "2i", 0.2283, 0.3524, 0.6464], ["H", "2i", 0.2645, 0.359, 0.4305], ["H", "2i", 0.2662, 0.7716, 0.4808], ["H", "2i", 0.3188, 0.1582, 0.0641], ["H", "2i", 0.3021, 0.9583, 0.7729], ["H", "2i", 0.3053, 0.469, 0.2071], ["H", "2i", 0.4131, 0.0722, 0.897], ["H", "2i", 0.4737, 0.3414, 0.162], ["O", "2i", 0.1804, 0.7301, 0.7198], ["O", "2i", 0.2008, 0.1656, 0.6285], ["O", "2i", 0.2904, 0.5611, 0.4176], ["O", "2i", 0.293, 0.9278, 0.361], ["O", "2i", 0.306, 0.1445, 0.2905], ["N", "2i", 0.2475, 0.6788, 0.5458], ["Cl", "2i", 0.3957, 0.7195, 0.0407]], "relaxed_in": "r²SCAN+rVV10", "before_relaxation": {"source": "a measured one from the Crystallography Open Database", "space_group": "P-1", "cell": {"a": 7.181, "b": 11.123, "c": 11.686, "alpha": 65.1, "beta": 87.6, "gamma": 71.91}, "sites": [["C", "2i", 0.0042, 0.211, 0.0187], ["C", "2i", 0.0844, 0.8387, 0.1503], ["C", "2i", 0.1137, 0.1119, 0.8345], ["C", "2i", 0.1353, 0.7885, 0.0592], ["C", "2i", 0.1709, 0.0572, 0.7373], ["C", "2i", 0.2006, 0.5071, 0.7294], ["C", "2i", 0.2015, 0.1615, 0.0019], ["C", "2i", 0.2078, 0.6535, 0.6706], ["C", "2i", 0.232, 0.4572, 0.6431], ["C", "2i", 0.2357, 0.1523, 0.52], ["C", "2i", 0.2434, 0.036, 0.507], ["C", "2i", 0.2561, 0.1128, 0.9105], ["C", "2i", 0.2598, 0.5681, 0.5229], ["C", "2i", 0.2645, 0.2699, 0.4158], ["C", "2i", 0.2771, 0.0311, 0.3884], ["C", "2i", 0.2948, 0.2642, 0.3047], ["C", "2i", 0.318, 0.3784, 0.1861], ["H", "2i", 0.038, 0.749, 0.916], ["H", "2i", 0.068, 0.037, 0.717], ["H", "2i", 0.164, 0.462, 0.816], ["H", "2i", 0.176, 0.836, 0.207], ["H", "2i", 0.217, 0.393, 0.125], ["H", "2i", 0.219, 0.954, 0.568], ["H", "2i", 0.22, 0.359, 0.651], ["H", "2i", 0.262, 0.342, 0.42], ["H", "2i", 0.262, 0.767, 0.49], ["H", "2i", 0.293, 0.161, 0.062], ["H", "2i", 0.295, 0.977, 0.763], ["H", "2i", 0.305, 0.454, 0.2], ["H", "2i", 0.397, 0.071, 0.904], ["H", "2i", 0.443, 0.352, 0.158], ["O", "2i", 0.1858, 0.732, 0.7198], ["O", "2i", 0.2012, 0.1716, 0.6256], ["O", "2i", 0.2879, 0.5635, 0.422], ["O", "2i", 0.2893, 0.934, 0.3629], ["O", "2i", 0.3024, 0.1482, 0.2892], ["N", "2i", 0.2467, 0.6814, 0.5478], ["Cl", "2i", 0.3836, 0.7279, 0.0399]]}}, "measured": ["Measured at 113 K: a = 7.181 Å, b = 11.123 Å, c = 11.686 Å, α = 65.10°, β = 87.60° and γ = 71.91° (Shimo et al., Analytical Sciences: X-ray Structure Analysis Online, 2003; COD 1100671). The relaxed volume is 3.7% smaller. In the measured cell, the relaxed fractional coordinates put every atom but H within 0.11 Å of its measured place, and every H within 0.27 Å. A measured place of H is often rough, above all where it was found with X-rays, which hardly see H and put it too near the atom that it is bonded to."], "notes_on_the_results": {"notes": ["DFT reaches this structure both by itself and after a learned potential has taken the relaxation's first steps. No distortion of lower symmetry was looked for, except any that an order of spins or orbitals brings, so the crystal may be unstable against one.", "The strongest bonds, judged by their lengths, form separate C₁₃H₁₁O₃Cl and C₄H₃O₂N groups, and the shortest contact between those is H–O at 1.77 Å. Between atoms other than H it is O–N at 2.80 Å.", "No moments survive from a start with parallel spins.", "The band gap is indirect, from Γ to the zone-boundary point k = (0.5, 0, 0). The least direct gap lies at Γ. Here k is in the reciprocal axes of the conventional cell."]}, "run_times": {"relaxation_and_ground_state": ["The learned potential PET-MAD, first guess at the structure, which DFT may not use (76 atoms): 60 s on 4 vCPUs (AMD EPYC).", "r²SCAN+rVV10 single point, 2 runs (76 atoms, 12 k-points, spin-polarised): 14 to 31 s each on 16 vCPUs.", "r²SCAN+rVV10 relaxation, 4 runs (76 atoms): from 21 s (60 k-points, 2 steps) to 66 s (12 k-points, 13 steps) on 16 vCPUs, summing to 2.5 min.", "r²SCAN+rVV10 single point with band energies, 2 runs (76 atoms, 12 k-points): 50 s (bands at 30 k-points) and 1.9 min (bands at 83 k-points) on 16 vCPUs (Intel Xeon).", "Together these used 99 vCPU-minutes."]}}